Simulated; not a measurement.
{"formula": "YCo4Si", "space_group": "Cmmm", "property": "relaxed structure and formation energy", "method": {"name": "r²SCAN", "program": "dft", "known_error": "On magnetic metals in our tests, it missed measured formation enthalpies by 0.08 eV per atom and volumes by 2% on average. Its competing phases and elements may have used any of our builds. Put on one zero, their energies agreed within 0.13 meV per atom in nine of ten, but about one magnetic run in fifty ended in another state."}, "notes": ["A learned potential took the relaxation's first steps, and DFT finished it. No distortion of lower symmetry was looked for, except any that an order of spins or orbitals brings, so the crystal may be unstable against one.", "The hull is built from a list of measured and predicted phases of these elements, in the same method. Most of those were relaxed by a learned potential and then loosely by DFT, which in a few left the potential's cell as it was.", "In our tests the cohesive energies of 22 transition metals missed by 0.4 eV per atom on average, and a compound carries its elements' errors in proportion.", "The states at the Fermi level are averaged over about 0.1 eV.", "A label such as Co1 counts that element's sites, in the structure's order.", "The formation energy is relative to hcp Y (ferromagnetic in r²SCAN, unlike the real metal; the moments lower that metal by about 40 meV per Y atom), ferromagnetic fcc Co (lower in r²SCAN than its usual form) and diamond Si.", "r²SCAN puts the magnetic metals Cr, Fe and Co too low in energy beside many of their compounds, so one that has been made can seem unstable, most of all where that element is among its competing phases. In our tests, the formation energies of CoSb, Co₂P, Zr₂Co, HfCo₂, FeGe, FeSi and Cr₃Si lay about 0.1 to 0.2 eV per atom above measured ones, but those of Pt's alloys with Cr or Fe (CrPt₃, FePt, FePt₃ and Fe₃Pt) lay about as far below.", "r²SCAN can give a metal moments that are too large, or that the real one lacks, and can choose the wrong order."], "caution": "Some of these results are doubtful; see the notes after them.", "structure": {"cell": {"a": 4.906, "b": 8.649, "c": 3.942}, "sites": [["Y", "2a", 0, 0, 0], ["Co", "4f", 0.25, 0.25, 0.5], ["Co", "4i", 0, 0.3222, 0], ["Si", "2c", 0.5, 0, 0.5]], "relaxed_in": "r²SCAN", "before_relaxation": {"source": "a guess, made by putting other elements into another crystal's structure, and relaxing or resizing it with learned potentials", "space_group": "Cmmm", "cell": {"a": 4.939, "b": 8.615, "c": 3.891}, "sites": [["Y", "2a", 0, 0, 0], ["Co", "4f", 0.25, 0.25, 0.5], ["Co", "4i", 0, 0.3397, 0], ["Si", "2c", 0.5, 0, 0.5]]}}, "values": {"formation_energy_eV_per_atom": -0.284, "energy_above_hull_meV_per_atom": 83, "cohesive_energy_eV_per_atom": 4.9, "band_gap_eV": 0.0, "states_at_fermi_level_per_eV_per_atom": 0.65, "unenhanced_sommerfeld_coefficient_mJ_per_K2_per_mol_of_atoms": 1.53, "density_g_per_cm3": 7.0, "volume_Å3_per_atom": 13.94, "magnetic_order": "antiferromagnetic", "kind_of_order_is_decided_in_this_method": true, "net_moment_μB_per_formula_unit": 0.0, "dimensions_of_bonding": 3, "is_polar": false, "nearest_neighbours_Å": {"Co–Co": 2.4, "Co–Si": 2.49, "Y–Co": 2.79}, "neighbours": {"Y": "14 Co (2 at 2.79, 4 at 2.90 and 8 at 3.17 Å) and 4 Si at 3.15 Å", "Co1": "6 Co (4 at 2.40 and 2 at 2.45 Å), 2 Si at 2.49 Å and 4 Y at 3.17 Å [icosahedron]", "Co2": "7 Co (4 at 2.40, 2 at 2.75 and 1 at 3.08 Å), 2 Si at 2.50 Å and 3 Y (1 at 2.79 and 2 at 2.90 Å)", "Si": "8 Co (4 at 2.49 and 4 at 2.50 Å) and 4 Y at 3.15 Å [icosahedron]"}, "shortest_distances_of_other_pairs_Å": {"Y–Y": 3.94, "Si–Si": 3.94}, "lowest_mixture_of_other_formulas": [{"formula": "YCo2Si2", "space_group": "I4/mmm", "share_of_atoms": 0.417, "formation_energy_eV_per_atom": -0.76, "structure_is_from": "the Materials Project"}, {"formula": "YCo11", "space_group": "I4_1/amd", "share_of_atoms": 0.4, "formation_energy_eV_per_atom": -0.06, "structure_is_from": "our own calculations"}, {"formula": "Y3Co8", "space_group": "Im-3m", "share_of_atoms": 0.183, "formation_energy_eV_per_atom": -0.14, "structure_is_by_analogy": true}], "energy_above_that_mixture_meV_per_atom": 83}, "measured": ["Measured on YCo4Si (alloy, P6/mmm): saturation moment per atom 0.4491 μB (5 K, SQUID saturation magnetisation).", "Measured on YCo4Si (hexagonal CaCu5-type, P6/mmm): saturation moment per atom 0.4483 μB (powder, 5 K, SQUID magnetisation)."], "notes_on_the_results": {"notes": ["Another structure of this formula, one from the Materials Project in space group P-6m2, lies 1 meV per atom above the crystal, which counts as a tie, and has nearly the same volume.", "Against the structure on which the magnetic orders were first compared, the lowest one's relaxation shifts atoms by up to 0.14 Å."]}, "run_times": {"relaxation_and_ground_state": ["The learned potential PET-OMat, first guess at the structure, which DFT may not use (6 atoms): 10 s on 4 vCPUs (AMD EPYC).", "r²SCAN single point, 8 runs (6 atoms): from 17 s (576 k-points, light settings) to 68 s (1,100 k-points, spin-polarised) on 4 vCPUs (Intel Xeon), summing to 5.2 min.", "r²SCAN single point, 12 runs (12 atoms, spin-polarised): from 11 s to 48 s (both of those: 288 k-points, light settings) on 16 vCPUs (Intel Xeon), summing to 5.0 min.", "r²SCAN relaxation, 5 runs (spin-polarised): from 24 s (6 atoms, 504 k-points, 9 steps) to 65 s (12 atoms, 256 k-points, 9 steps) on 16 vCPUs (Intel Xeon), summing to 4.0 min.", "r²SCAN single point (12 atoms, 288 k-points, spin-polarised, light settings): 40 s on 16 vCPUs (Intel Xeon).", "r²SCAN single point with band energies (12 atoms, 550 k-points, bands at 236 k-points, spin-polarised): 83 s on 16 vCPUs (Intel Xeon).", "Together these used 3.3 vCPU-hours."]}}